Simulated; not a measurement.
{"subject": "A step of wet etching: the Si–O bond of Si(NH₂)₃–OSiH₃, attacked in water by H₂PO₄⁻, with 3 further water molecules", "context": "The cluster is a free molecule that stands for one site of silicon oxynitride, with no lattice to hold it. The etchant is met in hot phosphoric acid. Clusters and etchants are crossed systematically, so this needn't be a workable etch, and one step's rate isn't a film's etch rate.", "cluster_smiles": "N[Si:1](N)(N)[O:2][SiH3]", "etchant_smiles": "[O-:3]P(O)(O)=O", "numbered_atoms": "1 is the centre, 2 leaves it, and 3 or an atom like it attacks. Protons on N, O, S and halogens are free to move, so the names are of the starting forms.", "total_charge": -1, "method": {"search": "A learned potential (OrbMol-v2), with a correction for the solvent that we fitted to DFT, searched at random for the complexes, intermediates and saddles, with protons passing directly or by way of the other molecules. It kept only paths on which the named etchant breaks the named bond, though a water may bind the centre too, and which leave the cluster's other bonds whole. So an attack by another of the molecules, on another bond or on a capping group may be faster. Most of that search ran on a quicker network that we taught to copy the potential, which then refined the lowest. All structures are closed shells, so no path by way of radicals, or of the solid's own electrons and holes, was searched.", "structures_and_vibrations": "B3LYP-D4 in PySCF, in a C-PCM continuum of water with SMD's radii (but at least 2 Å for metals), then converged the lowest candidates, followed each saddle downhill to both its ends by relaxations in short steps, and gave the vibrations, by differences of its forces. Its basis is def2-SVP on H to F, and def2-TZVP on heavier atoms without the main groups' f functions, with diffuse functions on N, chalcogens and halogens. Every structure, vibration and energy here is from DFT or beyond. ", "energies": "Final energies are single points by PySCF, in the def2-TZVPD basis with density fitting, in SMD's continuum of water at 25 °C, with SMD18's radii for Br and I and at least 2 Å for each metal. Elements past Kr have def2's scalar-relativistic core potentials, and there is no other relativity, no spin–orbit coupling and no counterpoise correction. The second continuum is C-PCM, with 1.2 times the van der Waals radii (1.32 Å for H, and at least 2.4 Å for metals) and no surface tensions. The values in a vacuum are on the same structures. There most ions with two or more negative charges don't bind their last electrons, which only the basis holds in. CCSD(T) is a composite estimate of its basis limit in a vacuum, with ωB97M-V's solvation energy added: Hartree–Fock in quadruple zeta, MP2's correlation extrapolated from triple and quadruple zeta (both by PySCF), and Psi4's DLPNO-CCSD(T) less its local MP2 in triple zeta, with its normal cut-offs, but for a tight one on pairs and looser ones on triples. The bases are jun-cc-pV(n+d)Z for H, B to F and Al to Cl, cc-pwCVnZ for the d block, and aug-cc-pwCVnZ less its highest diffuse shell for the heavier p block, with core potentials from Cu on. The d block's outer cores and the heavier p block's d shells are correlated, and other cores are frozen. On 14 small reactions of ours, the local approximation was 0.014 eV (0.6% of their mean size) from canonical CCSD(T) on average, and at most 0.04 eV (3%), and bound every complex a little too weakly.", "charges_and_bond_orders": "Charges, Wiberg's bond orders (both in intrinsic atomic orbitals) and frontier levels are ωB97M-V's in SMD. Atoms are numbered by their lines in that point's own structure, and angles are in degrees.", "free_energies": "A free energy adds to each method's energy the zero-point and thermal terms of a rigid rotor and harmonic oscillator, with Grimme's free-rotor entropy for soft modes, at 1 mol/L. Each state is the lowest arrangement that was found for it, with no symmetry number or entropy of conformers, so values are for one bond. Changes of conformer and of hydrogen bonds, the moves of protons away from an intermediate's centre or within the reactants' and products' complexes, and a metal's uptake of water are all taken to be fast.", "barriers_and_rates": "The barrier is the largest rise in free energy along the path, from the separate reactants, their complex, or any intermediate that is reached before that rise's top. B3LYP-D4, with estimated thermal terms, judges which minima off the path are so reached. But where such a minimum seemed deep enough to raise the barrier, and its way in lay within about 30 kJ/mol of that top, ωB97M-V at 25 °C settles it for all methods. Every method's barrier is along the path that is lowest by ωB97M-V, which needn't be its own lowest. Rates are Eyring's, with no tunnelling or recrossing. The continuum is that of pure water at 25 °C at every temperature, which is a rough stand-in for a hot or concentrated bath, and its own entropy is counted in the energy. Bringing molecules together costs a gas's entropy here, so a barrier from the separate reactants probably grows too fast with temperature, by roughly 15 kJ/mol in 100 K, and these rates give no reliable activation energy."}, "known_errors": "These calculations missed their check against measurements, in every method. On 31 measured rates of molecules in water, ωB97M-V's barriers are 13 kJ/mol (17%) off on average, which is over a hundredfold in rate. It orders 49 of 53 clearly different pairs of molecules' rates rightly, but its differences are about as far off as the measured ones are large. Against 19 etch rates of Si, Ge and their compounds, each taken as one site's barrier, it's 27 kJ/mol (30%) off, and orders only 16 of 21 clear pairs rightly, so it doesn't predict selectivities. Its 22 activation energies are 30 kJ/mol (51%) too low on average. No molecule tested an oxidation, fluoride's attack on Si, or any bond of Si or Ge but Si–O, and nothing tested HfO₂, ZrO₂, a low-k film or any III–V compound but AlN. For Si–O bonds, ωB97M-V's barriers are 13 kJ/mol (19%) too high on average for four methylsiloxanes with H₃O⁺ and OH⁻, but 30 (30%) too low against six etch rates of silica. In our own tests, three new searches in place of the one, with an earlier and less thorough way of following them up, moved 102 barriers by 4 kJ/mol (6%) on average, 13 of them by over 10, and by at most 26. Converging and vibrating the structures again in a triple-zeta basis on every atom moved 21 smaller cases' barriers by 1.2 kJ/mol (1.4%) on average, and by at most 4. The forces leave out the grid's response. Adding it, on a finer grid, moved 34 structures' free energies by 0.3 kJ/mol on average (0.4% of a typical barrier), and by at most 3.", "separate_reactants": {"about": "The zero of every level is the cluster alone at 1 mol/L, and the etchant together with its waters at 1 mol/L, each in the continuum.", "cluster": {"centre": "Si2", "centre's_charge": 1.79, "centre's_neighbours": [{"atoms": "Si2–O5", "group": "O(Si), which leaves", "length_ang": 1.659, "bond_order": 0.67, "charge": -1.03, "hydrogen_bonds_accepted": 0}, {"atoms": "Si2–N1", "group": "NH₂", "length_ang": 1.719, "bond_order": 0.79, "charge": -1.06, "hydrogen_bonds_accepted": 0, "angle_from_the_leaving_atom": 104}, {"atoms": "Si2–N3", "group": "NH₂", "length_ang": 1.704, "bond_order": 0.83, "charge": -1.06, "hydrogen_bonds_accepted": 0, "angle_from_the_leaving_atom": 118}, {"atoms": "Si2–N4", "group": "NH₂", "length_ang": 1.715, "bond_order": 0.81, "charge": -1.06, "hydrogen_bonds_accepted": 0, "angle_from_the_leaving_atom": 103}], "highest_filled_eV": -9.337, "lowest_empty_eV": 0.83}, "etchant_with_its_waters": {"molecules": "H₂PO₄⁻ + 3 H₂O", "highest_filled_eV": -10.132}}, "mechanism": "associative: the centre takes a new group, and the bond breaks afterwards", "lowest_path_found": [{"point": "the reactants' complex", "molecules": "Si₂H₉N₃O + H₂PO₄⁻ + 3 H₂O", "free_energy_at_25_C_kJ_per_mol": {"ωB97M-V": 13.7, "PBE0-D3(BJ)": 3.7, "r²SCAN-D4": 4.7, "LC-ωPBE-D3(BJ)": 9.6, "ωB97M-V in C-PCM": 18.6}, "energy_without_thermal_terms_by_ωB97M-V_kJ_per_mol": -48.6, "centre": "Si2", "centre's_charge": 1.81, "centre's_neighbours": [{"atoms": "Si2–O5", "group": "O(Si), which leaves", "length_ang": 1.644, "bond_order": 0.72, "charge": -1.01, "hydrogen_bonds_accepted": 0}, {"atoms": "Si2–N1", "group": "NH₂", "length_ang": 1.731, "bond_order": 0.76, "charge": -1.0, "hydrogen_bonds_accepted": 1, "angle_from_the_leaving_atom": 114}, {"atoms": "Si2–N3", "group": "NH₂", "length_ang": 1.713, "bond_order": 0.8, "charge": -1.02, "hydrogen_bonds_accepted": 1, "angle_from_the_leaving_atom": 105}, {"atoms": "Si2–N4", "group": "NH₂", "length_ang": 1.726, "bond_order": 0.78, "charge": -1.03, "hydrogen_bonds_accepted": 1, "angle_from_the_leaving_atom": 112}]}, {"point": "saddle 1", "what": "Between the two ends of its descents, Si2–O12 forms and H26 moves from O12 to O7.", "unstable_mode_per_cm": "98i", "that_mode_mostly_changes": ["Si2–O12"], "free_energy_at_25_C_kJ_per_mol": {"ωB97M-V": 39.2, "PBE0-D3(BJ)": 33.0, "r²SCAN-D4": 30.2, "LC-ωPBE-D3(BJ)": 32.8, "ωB97M-V in C-PCM": 53.7}, "energy_without_thermal_terms_by_ωB97M-V_kJ_per_mol": -29.3, "centre": "Si2", "centre's_charge": 1.8, "centre's_neighbours": [{"atoms": "Si2–O5", "group": "O(Si), which leaves", "length_ang": 1.657, "bond_order": 0.68, "charge": -1.02, "hydrogen_bonds_accepted": 0}, {"atoms": "Si2–N1", "group": "NH₃", "length_ang": 1.841, "bond_order": 0.55, "charge": -0.8, "hydrogen_bonds_accepted": 0, "angle_from_the_leaving_atom": 97}, {"atoms": "Si2–N3", "group": "NH₂", "length_ang": 1.725, "bond_order": 0.79, "charge": -1.01, "hydrogen_bonds_accepted": 1, "angle_from_the_leaving_atom": 100}, {"atoms": "Si2–N4", "group": "NH₂", "length_ang": 1.695, "bond_order": 0.86, "charge": -1.04, "hydrogen_bonds_accepted": 0, "angle_from_the_leaving_atom": 104}, {"atoms": "Si2–O12", "group": "OH₂", "length_ang": 2.361, "bond_order": 0.19, "charge": -0.77, "hydrogen_bonds_accepted": 0, "angle_from_the_leaving_atom": 175}]}, {"point": "intermediate 1", "what": "an adduct", "molecules": "Si₂H₁₁N₃O₂ + H₂PO₄⁻ + 2 H₂O", "free_energy_at_25_C_kJ_per_mol": {"ωB97M-V": -13.8, "PBE0-D3(BJ)": -20.0, "r²SCAN-D4": -24.3, "LC-ωPBE-D3(BJ)": -21.9, "ωB97M-V in C-PCM": -3.3}, "energy_without_thermal_terms_by_ωB97M-V_kJ_per_mol": -85.5, "centre": "Si2", "centre's_charge": 1.77, "centre's_neighbours": [{"atoms": "Si2–O5", "group": "O(Si), which leaves", "length_ang": 1.674, "bond_order": 0.67, "charge": -1.02, "hydrogen_bonds_accepted": 0}, {"atoms": "Si2–N1", "group": "NH₂", "length_ang": 1.763, "bond_order": 0.73, "charge": -0.98, "hydrogen_bonds_accepted": 1, "angle_from_the_leaving_atom": 118}, {"atoms": "Si2–N3", "group": "NH₂", "length_ang": 1.759, "bond_order": 0.73, "charge": -0.99, "hydrogen_bonds_accepted": 1, "angle_from_the_leaving_atom": 119}, {"atoms": "Si2–N4", "group": "NH₃", "length_ang": 2.015, "bond_order": 0.41, "charge": -0.77, "hydrogen_bonds_accepted": 0, "angle_from_the_leaving_atom": 87}, {"atoms": "Si2–O12", "group": "OH", "length_ang": 1.754, "bond_order": 0.58, "charge": -0.9, "hydrogen_bonds_accepted": 1, "angle_from_the_leaving_atom": 97}]}, {"point": "saddle 2", "what": "Between the two ends of its descents, H18 moves from O10 to N3.", "unstable_mode_per_cm": "965i", "that_mode_mostly_changes": ["N3–H18", "O10–H18"], "free_energy_at_25_C_kJ_per_mol": {"ωB97M-V": 1.4, "PBE0-D3(BJ)": -10.2, "r²SCAN-D4": -16.4, "LC-ωPBE-D3(BJ)": -8.9, "ωB97M-V in C-PCM": 17.1}, "energy_without_thermal_terms_by_ωB97M-V_kJ_per_mol": -74.9, "centre": "Si2", "centre's_charge": 1.78, "centre's_neighbours": [{"atoms": "Si2–O5", "group": "O(Si), which leaves", "length_ang": 1.665, "bond_order": 0.69, "charge": -1.01, "hydrogen_bonds_accepted": 0}, {"atoms": "Si2–N1", "group": "NH₂", "length_ang": 1.748, "bond_order": 0.77, "charge": -0.99, "hydrogen_bonds_accepted": 1, "angle_from_the_leaving_atom": 120}, {"atoms": "Si2–N3", "group": "NH₂", "length_ang": 1.804, "bond_order": 0.63, "charge": -0.9, "hydrogen_bonds_accepted": 1, "angle_from_the_leaving_atom": 116}, {"atoms": "Si2–N4", "group": "NH₃", "length_ang": 2.001, "bond_order": 0.42, "charge": -0.78, "hydrogen_bonds_accepted": 0, "angle_from_the_leaving_atom": 88}, {"atoms": "Si2–O12", "group": "OH", "length_ang": 1.746, "bond_order": 0.59, "charge": -0.9, "hydrogen_bonds_accepted": 1, "angle_from_the_leaving_atom": 98}], "other_changing_bonds": [{"atoms": "N3–H18", "length_ang": 1.305, "bond_order": 0.41}, {"atoms": "O10–H18", "length_ang": 1.206, "bond_order": 0.43}]}, {"point": "intermediate 2", "what": "an adduct", "molecules": "Si₂H₁₂N₃O₂⁺ + HPO₄²⁻ + 2 H₂O", "free_energy_at_25_C_kJ_per_mol": {"ωB97M-V": -26.0, "PBE0-D3(BJ)": -34.3, "r²SCAN-D4": -38.7, "LC-ωPBE-D3(BJ)": -36.4, "ωB97M-V in C-PCM": -4.7}, "energy_without_thermal_terms_by_ωB97M-V_kJ_per_mol": -107.9, "centre": "Si2", "centre's_charge": 1.8, "centre's_neighbours": [{"atoms": "Si2–O5", "group": "O(Si), which leaves", "length_ang": 1.651, "bond_order": 0.69, "charge": -1.02, "hydrogen_bonds_accepted": 0}, {"atoms": "Si2–N1", "group": "NH₂", "length_ang": 1.732, "bond_order": 0.8, "charge": -1.01, "hydrogen_bonds_accepted": 1, "angle_from_the_leaving_atom": 123}, {"atoms": "Si2–N3", "group": "NH₃", "length_ang": 1.954, "bond_order": 0.45, "charge": -0.77, "hydrogen_bonds_accepted": 0, "angle_from_the_leaving_atom": 92}, {"atoms": "Si2–N4", "group": "NH₃", "length_ang": 1.986, "bond_order": 0.42, "charge": -0.76, "hydrogen_bonds_accepted": 0, "angle_from_the_leaving_atom": 89}, {"atoms": "Si2–O12", "group": "OH", "length_ang": 1.65, "bond_order": 0.73, "charge": -0.94, "hydrogen_bonds_accepted": 1, "angle_from_the_leaving_atom": 114}]}, {"point": "saddle 3", "what": "Between the two ends of its descents, H24 moves from O9 to N3.", "unstable_mode_per_cm": "574i", "that_mode_mostly_changes": ["O9–H24", "N3–H24"], "free_energy_at_25_C_kJ_per_mol": {"ωB97M-V": 4.5, "PBE0-D3(BJ)": -12.0, "r²SCAN-D4": -19.9, "LC-ωPBE-D3(BJ)": -12.5, "ωB97M-V in C-PCM": 33.6}, "energy_without_thermal_terms_by_ωB97M-V_kJ_per_mol": -68.3, "note": "By ωB97M-V, with the thermal terms, it lies under a neighbouring minimum, and so is no barrier from that side.", "centre": "Si2", "centre's_charge": 1.82, "centre's_neighbours": [{"atoms": "Si2–O5", "group": "O(Si), which leaves", "length_ang": 1.638, "bond_order": 0.72, "charge": -1.01, "hydrogen_bonds_accepted": 0}, {"atoms": "Si2–N1", "group": "NH₃", "length_ang": 1.953, "bond_order": 0.45, "charge": -0.77, "hydrogen_bonds_accepted": 0, "angle_from_the_leaving_atom": 90}, {"atoms": "Si2–N3", "group": "NH₃", "length_ang": 1.811, "bond_order": 0.62, "charge": -0.86, "hydrogen_bonds_accepted": 0, "angle_from_the_leaving_atom": 119}, {"atoms": "Si2–N4", "group": "NH₃", "length_ang": 1.95, "bond_order": 0.46, "charge": -0.78, "hydrogen_bonds_accepted": 0, "angle_from_the_leaving_atom": 92}, {"atoms": "Si2–O12", "group": "OH", "length_ang": 1.631, "bond_order": 0.8, "charge": -0.97, "hydrogen_bonds_accepted": 0, "angle_from_the_leaving_atom": 122}], "other_changing_bonds": [{"atoms": "N3–H24", "length_ang": 1.196, "bond_order": 0.53}, {"atoms": "O9–H24", "length_ang": 1.335, "bond_order": 0.32}]}, {"point": "intermediate 3", "what": "an adduct", "molecules": "Si₂H₁₃N₃O₂²⁺ + PO₄³⁻ + 2 H₂O", "free_energy_at_25_C_kJ_per_mol": {"ωB97M-V": 9.8, "PBE0-D3(BJ)": -5.8, "r²SCAN-D4": -13.3, "LC-ωPBE-D3(BJ)": -6.9, "ωB97M-V in C-PCM": 41.6}, "energy_without_thermal_terms_by_ωB97M-V_kJ_per_mol": -68.5, "centre": "Si2", "centre's_charge": 1.83, "centre's_neighbours": [{"atoms": "Si2–O5", "group": "O(Si), which leaves", "length_ang": 1.633, "bond_order": 0.73, "charge": -1.01, "hydrogen_bonds_accepted": 0}, {"atoms": "Si2–N1", "group": "NH₃", "length_ang": 1.949, "bond_order": 0.46, "charge": -0.77, "hydrogen_bonds_accepted": 0, "angle_from_the_leaving_atom": 90}, {"atoms": "Si2–N3", "group": "NH₃", "length_ang": 1.84, "bond_order": 0.57, "charge": -0.82, "hydrogen_bonds_accepted": 0, "angle_from_the_leaving_atom": 117}, {"atoms": "Si2–N4", "group": "NH₃", "length_ang": 1.944, "bond_order": 0.47, "charge": -0.78, "hydrogen_bonds_accepted": 0, "angle_from_the_leaving_atom": 93}, {"atoms": "Si2–O12", "group": "OH", "length_ang": 1.623, "bond_order": 0.82, "charge": -0.98, "hydrogen_bonds_accepted": 0, "angle_from_the_leaving_atom": 124}]}, {"point": "saddle 4", "what": "Between the two ends of its descents, Si2–O7 forms.", "unstable_mode_per_cm": "125i", "that_mode_mostly_changes": ["Si2–O7"], "free_energy_at_25_C_kJ_per_mol": {"ωB97M-V": 32.1, "PBE0-D3(BJ)": 21.2, "r²SCAN-D4": 13.5, "LC-ωPBE-D3(BJ)": 16.4, "ωB97M-V in C-PCM": 68.8}, "energy_without_thermal_terms_by_ωB97M-V_kJ_per_mol": -50.1, "centre": "Si2", "centre's_charge": 1.8, "centre's_neighbours": [{"atoms": "Si2–O5", "group": "O(Si), which leaves", "length_ang": 1.646, "bond_order": 0.69, "charge": -1.02, "hydrogen_bonds_accepted": 0}, {"atoms": "Si2–N1", "group": "NH₃", "length_ang": 1.885, "bond_order": 0.53, "charge": -0.77, "hydrogen_bonds_accepted": 0, "angle_from_the_leaving_atom": 103}, {"atoms": "Si2–N3", "group": "NH₃", "length_ang": 1.937, "bond_order": 0.47, "charge": -0.77, "hydrogen_bonds_accepted": 0, "angle_from_the_leaving_atom": 94}, {"atoms": "Si2–N4", "group": "NH₃", "length_ang": 1.924, "bond_order": 0.49, "charge": -0.78, "hydrogen_bonds_accepted": 0, "angle_from_the_leaving_atom": 96}, {"atoms": "Si2–O7", "group": "O(P)", "length_ang": 2.741, "bond_order": 0.1, "charge": -1.08, "hydrogen_bonds_accepted": 2, "angle_from_the_leaving_atom": 168}, {"atoms": "Si2–O12", "group": "OH", "length_ang": 1.642, "bond_order": 0.78, "charge": -0.96, "hydrogen_bonds_accepted": 0, "angle_from_the_leaving_atom": 111}]}, {"point": "intermediate 4", "what": "an adduct", "molecules": "Si₂H₁₃PN₃O₆⁻ + 2 H₂O", "free_energy_at_25_C_kJ_per_mol": {"ωB97M-V": -75.1, "PBE0-D3(BJ)": -75.3, "r²SCAN-D4": -83.6, "LC-ωPBE-D3(BJ)": -86.9, "ωB97M-V in C-PCM": -49.8}, "energy_without_thermal_terms_by_ωB97M-V_kJ_per_mol": -171.6, "centre": "Si2", "centre's_charge": 1.76, "centre's_neighbours": [{"atoms": "Si2–O5", "group": "O(Si), which leaves", "length_ang": 1.739, "bond_order": 0.57, "charge": -1.05, "hydrogen_bonds_accepted": 0}, {"atoms": "Si2–N1", "group": "NH₃", "length_ang": 1.958, "bond_order": 0.45, "charge": -0.76, "hydrogen_bonds_accepted": 0, "angle_from_the_leaving_atom": 91}, {"atoms": "Si2–N3", "group": "NH₃", "length_ang": 1.959, "bond_order": 0.45, "charge": -0.75, "hydrogen_bonds_accepted": 0, "angle_from_the_leaving_atom": 90}, {"atoms": "Si2–N4", "group": "NH₃", "length_ang": 1.968, "bond_order": 0.44, "charge": -0.75, "hydrogen_bonds_accepted": 0, "angle_from_the_leaving_atom": 85}, {"atoms": "Si2–O9", "group": "O(P)", "length_ang": 1.732, "bond_order": 0.58, "charge": -1.01, "hydrogen_bonds_accepted": 0, "angle_from_the_leaving_atom": 91}, {"atoms": "Si2–O12", "group": "OH", "length_ang": 1.724, "bond_order": 0.62, "charge": -0.98, "hydrogen_bonds_accepted": 0, "angle_from_the_leaving_atom": 172}]}, {"point": "saddle 5", "what": "Between the two ends of its descents, H16 moves from N1 to O11.", "unstable_mode_per_cm": "50i", "that_mode_mostly_changes": ["N1–H16"], "free_energy_at_25_C_kJ_per_mol": {"ωB97M-V": -11.0, "PBE0-D3(BJ)": -5.1, "r²SCAN-D4": -12.3, "LC-ωPBE-D3(BJ)": -17.5, "ωB97M-V in C-PCM": 1.4}, "energy_without_thermal_terms_by_ωB97M-V_kJ_per_mol": -83.7, "centre": "Si2", "centre's_charge": 1.74, "centre's_neighbours": [{"atoms": "Si2–O5", "group": "O(Si), which leaves", "length_ang": 1.744, "bond_order": 0.56, "charge": -1.04, "hydrogen_bonds_accepted": 0}, {"atoms": "Si2–N1", "group": "NH₂", "length_ang": 1.784, "bond_order": 0.7, "charge": -1.06, "hydrogen_bonds_accepted": 0, "angle_from_the_leaving_atom": 93}, {"atoms": "Si2–N3", "group": "NH₃", "length_ang": 2.054, "bond_order": 0.39, "charge": -0.75, "hydrogen_bonds_accepted": 0, "angle_from_the_leaving_atom": 85}, {"atoms": "Si2–N4", "group": "NH₃", "length_ang": 1.998, "bond_order": 0.41, "charge": -0.75, "hydrogen_bonds_accepted": 0, "angle_from_the_leaving_atom": 88}, {"atoms": "Si2–O9", "group": "O(P)", "length_ang": 1.789, "bond_order": 0.51, "charge": -0.99, "hydrogen_bonds_accepted": 0, "angle_from_the_leaving_atom": 91}, {"atoms": "Si2–O12", "group": "OH", "length_ang": 1.76, "bond_order": 0.56, "charge": -0.87, "hydrogen_bonds_accepted": 2, "angle_from_the_leaving_atom": 171}], "other_changing_bonds": [{"atoms": "N1–H16", "length_ang": 4.214, "bond_order": 0}]}, {"point": "intermediate 5", "what": "an adduct", "molecules": "Si₂H₁₃PN₃O₆⁻ + 2 H₂O", "free_energy_at_25_C_kJ_per_mol": {"ωB97M-V": -32.6, "PBE0-D3(BJ)": -31.7, "r²SCAN-D4": -40.4, "LC-ωPBE-D3(BJ)": -39.6, "ωB97M-V in C-PCM": -20.3}, "energy_without_thermal_terms_by_ωB97M-V_kJ_per_mol": -120.5, "centre": "Si2", "centre's_charge": 1.75, "centre's_neighbours": [{"atoms": "Si2–O5", "group": "O(Si), which leaves", "length_ang": 1.751, "bond_order": 0.56, "charge": -1.04, "hydrogen_bonds_accepted": 0}, {"atoms": "Si2–N1", "group": "NH₃", "length_ang": 2.021, "bond_order": 0.41, "charge": -0.75, "hydrogen_bonds_accepted": 0, "angle_from_the_leaving_atom": 88}, {"atoms": "Si2–N3", "group": "NH₂", "length_ang": 1.819, "bond_order": 0.64, "charge": -0.98, "hydrogen_bonds_accepted": 1, "angle_from_the_leaving_atom": 94}, {"atoms": "Si2–N4", "group": "NH₃", "length_ang": 1.989, "bond_order": 0.42, "charge": -0.75, "hydrogen_bonds_accepted": 0, "angle_from_the_leaving_atom": 86}, {"atoms": "Si2–O9", "group": "O(P)", "length_ang": 1.78, "bond_order": 0.52, "charge": -0.99, "hydrogen_bonds_accepted": 0, "angle_from_the_leaving_atom": 89}, {"atoms": "Si2–O12", "group": "OH", "length_ang": 1.746, "bond_order": 0.59, "charge": -0.96, "hydrogen_bonds_accepted": 0, "angle_from_the_leaving_atom": 170}]}, {"point": "saddle 6", "what": "Between the two ends of its descents, Si2–O5 breaks and H26 moves from O11 to O5.", "unstable_mode_per_cm": "60i", "that_mode_mostly_changes": ["Si2–O5"], "free_energy_at_25_C_kJ_per_mol": {"ωB97M-V": 23.3, "PBE0-D3(BJ)": 18.4, "r²SCAN-D4": 12.7, "LC-ωPBE-D3(BJ)": 13.0, "ωB97M-V in C-PCM": 45.0}, "energy_without_thermal_terms_by_ωB97M-V_kJ_per_mol": -56.2, "centre": "Si2", "centre's_charge": 1.78, "centre's_neighbours": [{"atoms": "Si2–O5", "group": "OH(Si), which leaves", "length_ang": 2.537, "bond_order": 0.12, "charge": -0.92, "hydrogen_bonds_accepted": 0}, {"atoms": "Si2–N1", "group": "NH₂", "length_ang": 1.754, "bond_order": 0.72, "charge": -1.01, "hydrogen_bonds_accepted": 1, "angle_from_the_leaving_atom": 177}, {"atoms": "Si2–N3", "group": "NH₃", "length_ang": 1.94, "bond_order": 0.48, "charge": -0.76, "hydrogen_bonds_accepted": 0, "angle_from_the_leaving_atom": 82}, {"atoms": "Si2–N4", "group": "NH₃", "length_ang": 1.931, "bond_order": 0.47, "charge": -0.75, "hydrogen_bonds_accepted": 0, "angle_from_the_leaving_atom": 78}, {"atoms": "Si2–O9", "group": "O(P)", "length_ang": 1.692, "bond_order": 0.65, "charge": -1.01, "hydrogen_bonds_accepted": 0, "angle_from_the_leaving_atom": 78}, {"atoms": "Si2–O12", "group": "OH", "length_ang": 1.699, "bond_order": 0.67, "charge": -0.92, "hydrogen_bonds_accepted": 0, "angle_from_the_leaving_atom": 80}], "other_changing_bonds": [{"atoms": "O5–H26", "length_ang": 1.038, "bond_order": 0.62}, {"atoms": "O11–H26", "length_ang": 1.481, "bond_order": 0.21}]}, {"point": "the products' complex", "molecules": "SiH₉PN₃O₅⁻ + SiH₄O + 2 H₂O", "free_energy_at_25_C_kJ_per_mol": {"ωB97M-V": -38.6, "PBE0-D3(BJ)": -44.2, "r²SCAN-D4": -48.9, "LC-ωPBE-D3(BJ)": -49.0, "ωB97M-V in C-PCM": -23.2}, "energy_without_thermal_terms_by_ωB97M-V_kJ_per_mol": -116.5, "centre": "Si2", "centre's_charge": 1.78, "centre's_neighbours": [{"atoms": "Si2–O5", "group": "OH(Si), which leaves", "length_ang": 4.652, "bond_order": 0, "charge": -0.96, "hydrogen_bonds_accepted": 0}, {"atoms": "Si2–N1", "group": "NH₂", "length_ang": 1.708, "bond_order": 0.85, "charge": -1.03, "hydrogen_bonds_accepted": 0}, {"atoms": "Si2–N3", "group": "NH₃", "length_ang": 1.97, "bond_order": 0.44, "charge": -0.77, "hydrogen_bonds_accepted": 0}, {"atoms": "Si2–N4", "group": "NH₃", "length_ang": 1.947, "bond_order": 0.45, "charge": -0.77, "hydrogen_bonds_accepted": 0}, {"atoms": "Si2–O9", "group": "O(P)", "length_ang": 1.675, "bond_order": 0.64, "charge": -1.0, "hydrogen_bonds_accepted": 0}, {"atoms": "Si2–O12", "group": "OH", "length_ang": 1.66, "bond_order": 0.73, "charge": -0.94, "hydrogen_bonds_accepted": 0}]}], "another_path": {"mechanism": "associative: the centre takes a new group, and the bond breaks afterwards", "points": ["the reactants' complex", {"point": "saddle 7", "what": "Between the two ends of its descents, Si2–O12 forms.", "unstable_mode_per_cm": "72i", "that_mode_mostly_changes": ["Si2–O12"], "free_energy_at_25_C_kJ_per_mol": {"ωB97M-V": 41.9, "PBE0-D3(BJ)": 36.4, "r²SCAN-D4": 33.4, "LC-ωPBE-D3(BJ)": 37.7, "ωB97M-V in C-PCM": 56.7}, "energy_without_thermal_terms_by_ωB97M-V_kJ_per_mol": -27.5, "centre": "Si2", "centre's_charge": 1.8, "centre's_neighbours": [{"atoms": "Si2–O5", "group": "O(Si), which leaves", "length_ang": 1.653, "bond_order": 0.69, "charge": -1.02, "hydrogen_bonds_accepted": 0}, {"atoms": "Si2–N1", "group": "NH₃", "length_ang": 1.832, "bond_order": 0.57, "charge": -0.81, "hydrogen_bonds_accepted": 0, "angle_from_the_leaving_atom": 99}, {"atoms": "Si2–N3", "group": "NH₂", "length_ang": 1.726, "bond_order": 0.78, "charge": -1.01, "hydrogen_bonds_accepted": 1, "angle_from_the_leaving_atom": 103}, {"atoms": "Si2–N4", "group": "NH₂", "length_ang": 1.692, "bond_order": 0.87, "charge": -1.04, "hydrogen_bonds_accepted": 0, "angle_from_the_leaving_atom": 103}, {"atoms": "Si2–O12", "group": "OH₂", "length_ang": 2.471, "bond_order": 0.15, "charge": -0.79, "hydrogen_bonds_accepted": 0, "angle_from_the_leaving_atom": 176}]}, {"point": "intermediate 6", "what": "an adduct", "molecules": "Si₂H₁₂N₃O₂⁺ + HPO₄²⁻ + 2 H₂O", "free_energy_at_25_C_kJ_per_mol": {"ωB97M-V": 30.0, "PBE0-D3(BJ)": 20.5, "r²SCAN-D4": 17.0, "LC-ωPBE-D3(BJ)": 21.1, "ωB97M-V in C-PCM": 45.4}, "energy_without_thermal_terms_by_ωB97M-V_kJ_per_mol": -42.8, "centre": "Si2", "centre's_charge": 1.76, "centre's_neighbours": [{"atoms": "Si2–O5", "group": "O(Si), which leaves", "length_ang": 1.717, "bond_order": 0.59, "charge": -1.04, "hydrogen_bonds_accepted": 0}, {"atoms": "Si2–N1", "group": "NH₃", "length_ang": 1.869, "bond_order": 0.53, "charge": -0.79, "hydrogen_bonds_accepted": 0, "angle_from_the_leaving_atom": 89}, {"atoms": "Si2–N3", "group": "NH₂", "length_ang": 1.744, "bond_order": 0.76, "charge": -1.0, "hydrogen_bonds_accepted": 1, "angle_from_the_leaving_atom": 95}, {"atoms": "Si2–N4", "group": "NH₂", "length_ang": 1.707, "bond_order": 0.85, "charge": -1.03, "hydrogen_bonds_accepted": 0, "angle_from_the_leaving_atom": 97}, {"atoms": "Si2–O12", "group": "OH₂", "length_ang": 1.928, "bond_order": 0.39, "charge": -0.74, "hydrogen_bonds_accepted": 0, "angle_from_the_leaving_atom": 174}]}, {"point": "saddle 8", "what": "Between the two ends of its descents, H26 moves from O12 to O7.", "unstable_mode_per_cm": "776i", "that_mode_mostly_changes": ["O12–H26", "O7–H26"], "free_energy_at_25_C_kJ_per_mol": {"ωB97M-V": 23.9, "PBE0-D3(BJ)": 13.1, "r²SCAN-D4": 7.5, "LC-ωPBE-D3(BJ)": 14.1, "ωB97M-V in C-PCM": 34.4}, "energy_without_thermal_terms_by_ωB97M-V_kJ_per_mol": -40.0, "note": "By ωB97M-V, with the thermal terms, it lies under a neighbouring minimum, and so is no barrier from that side.", "centre": "Si2", "centre's_charge": 1.76, "centre's_neighbours": [{"atoms": "Si2–O5", "group": "O(Si), which leaves", "length_ang": 1.738, "bond_order": 0.57, "charge": -1.04, "hydrogen_bonds_accepted": 0}, {"atoms": "Si2–N1", "group": "NH₂", "length_ang": 1.757, "bond_order": 0.74, "charge": -0.99, "hydrogen_bonds_accepted": 1, "angle_from_the_leaving_atom": 93}, {"atoms": "Si2–N3", "group": "NH₃", "length_ang": 1.876, "bond_order": 0.51, "charge": -0.79, "hydrogen_bonds_accepted": 0, "angle_from_the_leaving_atom": 88}, {"atoms": "Si2–N4", "group": "NH₂", "length_ang": 1.713, "bond_order": 0.84, "charge": -1.03, "hydrogen_bonds_accepted": 0, "angle_from_the_leaving_atom": 95}, {"atoms": "Si2–O12", "group": "OH₂", "length_ang": 1.852, "bond_order": 0.46, "charge": -0.81, "hydrogen_bonds_accepted": 0, "angle_from_the_leaving_atom": 172}], "other_changing_bonds": [{"atoms": "O7–H26", "length_ang": 1.214, "bond_order": 0.42}, {"atoms": "O12–H26", "length_ang": 1.209, "bond_order": 0.42}]}, "intermediate 1", "saddle 2", "intermediate 2", "saddle 3", "intermediate 3", "saddle 4", "intermediate 4", "saddle 5", "intermediate 5", "saddle 6", "the products' complex"]}, "net_reaction": {"about": "That bond's reaction with the neutral reagent, between separate molecules in the continuum with no explicit water, each at 1 mol/L but for water, which is pure. The form of N[Si](N)(N)OP(=O)(O)O that is used has NH₃(Si) and O(P) in place of the named form's NH₂(Si) and OH(P), since none was found that is clearly lower by ωB97M-V. Against eight measured equilibria, ωB97M-V's net reactions are 28 kJ/mol (109%) too favourable for the four in which HF replaces a borate's OH, and 6 (47%) off on average for the rest.", "smiles": "N[Si](N)(N)O[SiH3] + O=P(O)(O)O >> N[Si](N)(N)OP(=O)(O)O + O[SiH3]", "free_energy_at_25_C_kJ_per_mol": {"ωB97M-V": -27.8, "PBE0-D3(BJ)": -32.3, "r²SCAN-D4": -31.1, "LC-ωPBE-D3(BJ)": -33.9, "CCSD(T)": -26.2, "ωB97M-V in C-PCM": -14.1}, "energy_without_thermal_terms_by_ωB97M-V_kJ_per_mol": -39.9}, "other_saddles_or_held_points": {"about": "These are the structures' own B3LYP-D4 energies, with no thermal terms, above the reactants' complex. None is on the paths above.", "list": [{"between": ["intermediate 5", "a side reaction's product"], "is_a_saddle": true, "energy_kJ_per_mol": -0.2, "changing_bonds_ang": ["N–Si 2.16", "O–H 1.15", "O–H 1.27"]}, {"between": ["intermediate 4", "intermediate 2"], "is_a_saddle": true, "energy_kJ_per_mol": 4.7, "changing_bonds_ang": ["Si–O 2.78", "N–H 1.12", "O–H 1.46"]}, {"between": ["intermediate 5", "intermediate 2"], "is_a_saddle": true, "energy_kJ_per_mol": 8.5, "changing_bonds_ang": ["Si–O 2.55"]}, {"between": ["the products' complex", "intermediate 4"], "is_a_saddle": true, "energy_kJ_per_mol": 14.7, "changing_bonds_ang": ["Si–O 2.79"]}, {"between": ["the products' complex", "a side reaction's product"], "is_a_saddle": true, "energy_kJ_per_mol": 17.2, "changing_bonds_ang": ["N–Si 3.06", "Si–O 2.46"]}, {"between": ["the reactants' complex", "an adduct"], "is_a_saddle": true, "energy_kJ_per_mol": 22.5, "changing_bonds_ang": ["Si–O 2.52"]}, {"between": ["the products' complex", "an adduct"], "is_a_saddle": true, "energy_kJ_per_mol": 24.1, "changing_bonds_ang": ["Si–O 2.53", "O–H 1.03", "O–H 1.50"]}]}, "starts_in_the_search": 9501, "series": ["Si–OSiH₃, with OH or NH₂ on the centre, in which what changes is the number of NH₂ groups on the centre", "Si(NH₂)₃ bound to SiH₃ through a bridge, in which what changes is the bridge", "Si(NH₂)₃–OSiH₃ with each etchant"], "structures_ang": {"the separate cluster": ["N 0.515 0.556 1.552", "Si 0.456 -0.465 0.170", "N 1.905 -0.155 -0.669", "N 0.337 -2.172 0.287", "O -0.969 -0.055 -0.574", "Si -1.861 1.277 -0.934", "H 1.341 0.540 2.148", "H -0.322 0.682 2.118", "H 2.292 0.783 -0.733", "H 2.198 -0.735 -1.451", "H 1.093 -2.695 0.724", "H -0.562 -2.594 0.513", "H -2.486 1.834 0.292", "H -1.013 2.325 -1.558", "H -2.925 0.875 -1.884"], "the reactants' complex": ["N 0.238 0.071 1.642", "Si 0.476 1.305 0.451", "N -0.883 1.260 -0.591", "N 1.979 0.901 -0.295", "O 0.471 2.828 1.071", "Si 1.350 4.019 1.785", "O -2.791 -2.314 0.049", "P -1.352 -2.542 -0.620", "O -0.297 -2.367 0.570", "O -1.268 -3.976 -1.055", "O -1.123 -1.481 -1.672", "O 1.521 -1.214 -2.236", "O 1.459 -4.079 -1.967", "O -3.140 0.241 0.759", "H -0.561 0.211 2.264", "H 1.048 -0.160 2.221", "H -1.104 2.100 -1.124", "H -0.967 0.420 -1.178", "H 2.365 1.585 -0.948", "H 2.731 0.588 0.323", "H 2.697 4.103 1.168", "H 0.633 5.301 1.595", "H 1.494 3.742 3.236", "H -0.136 -1.428 0.914", "H -2.962 -1.360 0.306", "H 0.542 -1.295 -2.111", "H 1.770 -0.547 -1.554", "H 1.613 -3.112 -2.021", "H 0.524 -4.146 -1.673", "H -3.942 0.632 0.381", "H -2.384 0.712 0.311"], "saddle 1": ["N -1.203 0.742 0.239", "Si 0.320 1.745 -0.015", "N 1.748 0.779 0.031", "N 0.145 3.310 0.612", "O 0.164 1.959 -1.650", "Si -0.385 2.818 -2.929", "O 0.800 -1.305 2.752", "P 0.462 -2.233 1.584", "O 0.553 -3.711 1.909", "O -0.882 -1.833 0.941", "O 1.591 -1.988 0.432", "O 0.467 1.241 2.287", "O -0.374 -5.256 -0.152", "O -1.460 -2.920 -1.421", "H -1.795 1.142 0.976", "H -1.774 0.718 -0.613", "H 2.327 0.876 -0.804", "H 1.637 -1.020 0.195", "H 0.351 3.553 1.575", "H 0.185 4.115 -0.008", "H -0.324 4.273 -2.638", "H 0.462 2.515 -4.106", "H -1.791 2.444 -3.227", "H 2.336 0.872 0.858", "H -1.034 -0.279 0.521", "H 0.577 0.255 2.500", "H -0.265 1.550 2.842", "H -0.777 -4.558 -0.709", "H -0.020 -4.743 0.619", "H -1.234 -2.479 -0.552", "H -0.807 -2.580 -2.050"], "intermediate 1": ["N -1.541 0.412 0.554", "Si -0.169 1.324 -0.072", "N 1.389 0.580 -0.407", "N 0.445 1.435 1.844", "O -0.272 2.995 -0.055", "Si -0.311 4.161 -1.210", "O -0.859 -2.185 0.743", "P 0.562 -2.377 1.470", "O 0.667 -1.396 2.609", "O 1.638 -2.011 0.340", "O 0.721 -3.842 1.769", "O -0.639 1.083 -1.744", "O -0.738 -1.698 -2.202", "O 0.520 -5.483 -0.395", "H -2.344 0.343 -0.072", "H -1.885 0.633 1.489", "H 1.636 0.555 -1.396", "H 1.549 -1.042 0.034", "H -0.235 1.917 2.439", "H 0.588 0.487 2.239", "H -0.256 5.473 -0.521", "H 0.851 4.049 -2.128", "H -1.561 4.094 -2.009", "H 2.193 0.931 0.113", "H 1.323 1.950 1.945", "H -1.142 -1.201 0.697", "H -1.544 1.345 -1.962", "H -0.691 -0.721 -2.093", "H -0.737 -2.033 -1.287", "H 0.591 -4.880 0.390", "H 0.252 -4.900 -1.120"], "saddle 2": ["N -1.188 0.410 0.894", "Si 0.155 1.092 0.009", "N 1.523 0.085 -0.599", "N 1.136 1.095 1.753", "O 0.375 2.742 -0.050", "Si 0.273 3.898 -1.215", "O -0.876 -2.270 1.495", "P 0.699 -2.663 1.356", "O 1.479 -1.738 2.270", "O 1.063 -2.340 -0.144", "O 0.781 -4.139 1.624", "O -0.606 0.893 -1.551", "O -2.756 -3.009 -0.497", "O -0.821 -1.859 -2.186", "H -2.081 0.373 0.404", "H -1.351 0.719 1.852", "H 1.611 0.135 -1.616", "H 1.311 -1.178 -0.348", "H 0.629 1.595 2.488", "H 1.295 0.121 2.082", "H 0.679 5.183 -0.598", "H 1.182 3.594 -2.348", "H -1.114 4.026 -1.728", "H 2.443 0.294 -0.206", "H 2.051 1.551 1.684", "H -1.014 -1.295 1.285", "H -1.501 1.252 -1.626", "H -2.213 -2.600 -1.206", "H -2.183 -2.892 0.288", "H -0.811 -0.885 -2.040", "H -0.171 -2.191 -1.528"], "intermediate 2": ["N -1.509 -1.034 1.364", "Si -0.360 0.235 1.105", "N -1.133 0.527 -0.666", "N 0.367 -0.093 2.923", "O -0.640 1.805 1.536", "Si -0.180 3.371 1.406", "O -0.677 -3.337 -0.142", "P 0.245 -2.861 -1.411", "O 1.505 -2.215 -0.814", "O -0.590 -1.819 -2.174", "O 0.518 -4.130 -2.185", "O 1.138 -0.039 0.471", "O 0.692 0.018 -3.617", "O 1.912 1.613 -1.668", "H -2.392 -1.015 0.857", "H -1.673 -1.395 2.302", "H -2.126 0.777 -0.646", "H -1.027 -0.327 -1.259", "H -0.301 0.104 3.676", "H 0.689 -1.058 3.052", "H 1.243 3.525 1.799", "H -0.350 3.846 0.010", "H -1.033 4.180 2.308", "H -0.653 1.281 -1.164", "H 1.181 0.505 3.092", "H 1.335 -0.436 -4.182", "H 1.292 -0.906 -0.058", "H 0.242 -0.711 -3.099", "H -0.942 -2.571 0.430", "H 1.712 1.093 -0.860", "H 1.515 1.071 -2.389"], "saddle 3": ["N 0.522 -1.704 1.674", "Si -0.492 -0.752 0.304", "N 0.107 0.801 1.017", "N -1.442 0.310 -1.028", "O -1.885 -1.391 0.880", "Si -3.283 -2.225 0.679", "O 1.757 -0.039 -2.392", "P 1.872 1.419 -1.871", "O 2.185 1.349 -0.316", "O 2.981 2.186 -2.579", "O 0.487 2.106 -2.014", "O 0.389 -1.501 -0.846", "O 3.259 -0.764 0.953", "O -0.751 3.480 -0.124", "H 1.531 -1.481 1.584", "H 0.432 -2.715 1.537", "H -0.489 1.628 0.874", "H 0.345 0.772 2.012", "H -0.793 0.981 -1.511", "H -1.845 -0.291 -1.753", "H -4.141 -1.981 1.861", "H -2.991 -3.674 0.563", "H -3.980 -1.766 -0.548", "H 1.105 1.085 0.423", "H -2.216 0.864 -0.645", "H 2.944 0.005 0.403", "H 0.921 -0.923 -1.528", "H 3.597 -1.406 0.311", "H 0.235 -1.514 2.640", "H -0.146 4.117 0.280", "H -0.213 3.026 -0.840"], "intermediate 3": ["N 0.584 -1.739 1.638", "Si -0.444 -0.838 0.249", "N 0.063 0.755 1.016", "N -1.403 0.203 -1.084", "O -1.810 -1.534 0.811", "Si -3.358 -2.070 0.730", "O 1.847 -0.035 -2.374", "P 1.899 1.437 -1.856", "O 2.235 1.398 -0.322", "O 2.947 2.245 -2.617", "O 0.474 2.049 -2.005", "O 0.506 -1.513 -0.880", "O 3.262 -0.659 1.002", "O -0.828 3.358 -0.124", "H 1.582 -1.462 1.571", "H 0.549 -2.752 1.488", "H -0.560 1.561 0.847", "H 0.238 0.720 2.025", "H -0.755 0.893 -1.548", "H -1.770 -0.407 -1.821", "H -3.987 -1.887 2.059", "H -3.361 -3.506 0.367", "H -4.114 -1.301 -0.290", "H 1.001 1.057 0.529", "H -2.199 0.740 -0.725", "H 2.943 0.100 0.430", "H 1.051 -0.898 -1.554", "H 3.660 -1.288 0.382", "H 0.265 -1.576 2.598", "H -0.251 4.008 0.303", "H -0.264 2.939 -0.843"], "saddle 4": ["N -1.555 0.213 0.569", "Si 0.254 0.716 0.406", "N 0.495 -0.004 2.188", "N -0.152 1.111 -1.432", "O 0.238 2.283 0.911", "Si 1.208 3.596 1.085", "O -0.267 -1.872 -0.331", "P 0.367 -2.177 -1.733", "O 1.844 -1.689 -1.674", "O -0.406 -1.301 -2.767", "O 0.273 -3.663 -2.070", "O 1.772 0.226 0.019", "O 0.585 -2.909 1.878", "O -3.017 -1.019 -2.398", "H -1.538 -0.767 0.205", "H -2.205 0.763 -0.002", "H -0.191 0.297 2.888", "H 1.411 0.302 2.532", "H -0.966 1.718 -1.571", "H 0.645 1.603 -1.847", "H 2.308 3.302 2.037", "H 1.790 3.983 -0.225", "H 0.381 4.706 1.609", "H 0.524 -1.043 2.199", "H -0.297 0.242 -2.020", "H 0.291 -2.597 0.960", "H 1.868 -0.525 -0.681", "H 1.508 -3.182 1.771", "H -1.931 0.211 1.522", "H -2.029 -1.159 -2.514", "H -3.208 -1.368 -1.515"], "intermediate 4": ["N -1.260 -2.188 -0.028", "Si 0.050 -0.852 -0.607", "N 1.365 0.452 -1.246", "N 0.794 -2.191 -1.842", "O 1.210 -1.468 0.533", "Si 1.452 -1.022 2.086", "O -2.289 1.684 -0.565", "P -1.977 0.975 0.769", "O -0.540 0.283 0.562", "O -1.787 1.961 1.922", "O -2.971 -0.144 1.075", "O -0.999 -0.391 -1.896", "O 0.520 3.273 1.698", "O -0.019 3.101 -1.098", "H -0.894 -2.867 0.645", "H -2.026 -1.661 0.438", "H 0.944 1.398 -1.216", "H 1.660 0.305 -2.215", "H 0.327 -2.176 -2.754", "H 1.795 -2.055 -2.014", "H 0.268 -1.255 2.954", "H 1.875 0.397 2.225", "H 2.560 -1.868 2.609", "H 2.217 0.482 -0.680", "H 0.710 -3.143 -1.474", "H 1.205 2.612 1.885", "H -1.542 0.389 -1.649", "H -0.344 2.777 1.824", "H -1.685 -2.713 -0.795", "H 0.269 3.272 -0.175", "H -0.888 2.632 -0.973"], "saddle 5": ["N -0.640 -1.854 0.896", "Si 0.232 -0.420 0.293", "N 1.336 1.150 -0.440", "N 1.358 -1.506 -0.950", "O 1.503 -0.566 1.478", "Si 1.669 0.113 2.947", "O -2.520 1.686 -0.056", "P -1.595 1.986 1.106", "O -0.603 0.795 1.308", "O -0.877 3.305 1.089", "O -2.460 1.995 2.485", "O -0.843 -0.187 -1.081", "O -1.786 -2.293 -2.497", "O 0.170 0.686 -3.428", "H -0.093 -2.521 1.436", "H -2.999 1.195 2.597", "H 1.069 2.017 0.034", "H 1.208 1.310 -1.443", "H 1.917 -0.999 -1.643", "H 2.012 -2.076 -0.407", "H 0.556 -0.207 3.880", "H 1.816 1.593 2.893", "H 2.919 -0.430 3.549", "H 2.337 1.025 -0.274", "H 0.765 -2.152 -1.477", "H -1.624 -2.045 -3.419", "H -1.580 0.431 -0.863", "H -1.459 -1.517 -1.971", "H -1.206 -2.365 0.223", "H -0.257 0.370 -2.590", "H -0.326 1.480 -3.676"], "intermediate 5": ["N -1.202 -2.222 -0.018", "Si 0.110 -0.833 -0.680", "N 1.265 0.404 -1.344", "N 0.818 -2.292 -1.833", "O 1.238 -1.419 0.524", "Si 1.495 -0.934 2.057", "O -2.116 1.902 -0.599", "P -1.963 0.997 0.738", "O -0.601 0.253 0.538", "O -1.826 1.909 1.939", "O -3.125 0.040 0.745", "O -1.062 -0.534 -1.939", "O 0.488 3.286 1.876", "O 0.316 2.914 -0.942", "H -0.842 -2.795 0.748", "H -2.027 -1.716 0.332", "H 0.715 1.981 -1.071", "H 1.334 0.388 -2.362", "H 0.326 -2.347 -2.729", "H 1.804 -2.120 -2.045", "H 0.336 -1.184 2.956", "H 1.868 0.503 2.171", "H 2.639 -1.726 2.587", "H 2.217 0.322 -0.984", "H 0.777 -3.221 -1.406", "H 1.170 2.667 2.178", "H -1.481 0.336 -1.859", "H -0.364 2.775 1.951", "H -1.538 -2.860 -0.743", "H 0.490 3.129 0.000", "H -1.259 2.397 -0.786"], "saddle 6": ["N -0.590 0.247 2.080", "Si 0.323 0.465 0.598", "N -1.132 0.348 -0.680", "N 2.110 0.682 1.296", "O 1.702 0.664 -1.523", "Si 1.840 1.981 -2.490", "O -0.839 -2.380 -1.236", "P 0.643 -2.296 -0.846", "O 0.745 -1.144 0.288", "O 1.185 -3.558 -0.213", "O 1.500 -1.781 -2.019", "O 0.340 2.156 0.426", "O -2.728 -2.892 0.640", "O -3.272 -0.323 1.698", "H -0.578 1.049 2.711", "H -0.334 -0.582 2.617", "H -1.315 -0.648 -0.924", "H -0.929 0.826 -1.562", "H 2.217 1.518 1.877", "H 2.404 -0.127 1.850", "H 2.632 3.021 -1.789", "H 0.504 2.545 -2.822", "H 2.524 1.622 -3.761", "H -2.000 0.754 -0.319", "H 2.766 0.767 0.513", "H 1.676 -0.320 -1.852", "H -0.425 2.573 0.010", "H -2.949 -2.011 1.012", "H -2.017 -2.713 -0.028", "H -3.688 -0.365 2.572", "H -2.314 -0.080 1.876"], "the products' complex": ["N -0.250 2.454 0.555", "Si -0.191 0.758 0.742", "N -2.035 0.634 0.060", "N 1.652 0.895 1.355", "O 0.892 0.176 -3.744", "Si 0.629 1.679 -3.136", "O -1.484 -2.063 -0.580", "P 0.003 -1.823 -0.871", "O 0.311 -0.276 -0.477", "O 0.908 -2.695 -0.009", "O 0.331 -1.914 -2.358", "O -0.590 0.015 2.172", "O -2.253 -2.174 1.951", "O 2.466 -1.841 1.926", "H 0.550 3.064 0.697", "H -1.027 2.950 0.132", "H -2.210 -0.357 -0.181", "H -2.164 1.168 -0.805", "H 1.756 1.489 2.184", "H 2.013 -0.044 1.608", "H 1.606 2.046 -2.079", "H -0.746 1.833 -2.596", "H 0.797 2.627 -4.268", "H -2.752 0.945 0.720", "H 2.277 1.274 0.637", "H 0.672 -0.633 -3.167", "H -1.254 -0.715 2.164", "H -1.967 -2.264 0.995", "H -1.844 -2.920 2.414", "H 2.047 -2.108 2.757", "H 1.856 -2.179 1.204"], "saddle 7": ["N -0.922 0.244 -0.692", "Si 0.542 1.341 -0.617", "N 1.996 0.471 -0.287", "N 0.140 2.840 0.057", "O 0.677 1.682 -2.229", "Si 1.112 1.209 -3.737", "O 0.389 -1.990 1.893", "P 0.576 -2.788 0.585", "O 0.708 -4.279 0.800", "O -0.485 -2.389 -0.447", "O 2.015 -2.315 -0.027", "O 0.257 0.680 1.747", "O -2.111 -1.871 2.812", "O -2.525 0.591 1.766", "H -1.606 0.448 0.057", "H -1.415 0.371 -1.583", "H 2.754 0.668 -0.943", "H 2.013 -1.334 -0.205", "H 0.152 3.024 1.055", "H 0.231 3.683 -0.504", "H 0.989 2.372 -4.646", "H 2.515 0.724 -3.737", "H 0.222 0.117 -4.205", "H 2.358 0.551 0.662", "H -0.707 -0.808 -0.608", "H 0.343 -0.316 1.822", "H -0.678 0.850 1.984", "H -2.611 -2.582 2.384", "H -1.174 -1.968 2.467", "H -3.238 1.085 2.195", "H -2.515 -0.311 2.182"], "intermediate 6": ["N -1.053 -0.119 -0.953", "Si 0.414 0.975 -0.576", "N 1.929 0.125 -0.421", "N 0.027 2.569 -0.102", "O 0.581 1.299 -2.254", "Si 1.430 2.188 -3.319", "O 0.300 -2.023 1.781", "P 0.446 -3.019 0.600", "O 0.575 -4.454 1.046", "O -0.647 -2.762 -0.440", "O 1.868 -2.648 -0.106", "O 0.120 0.458 1.258", "O -2.170 -1.818 2.817", "O -2.310 0.827 2.247", "H -1.868 0.134 -0.385", "H -1.332 -0.029 -1.934", "H 2.608 0.287 -1.163", "H 1.905 -1.671 -0.320", "H -0.103 2.868 0.858", "H -0.021 3.335 -0.765", "H 1.029 1.807 -4.697", "H 1.173 3.643 -3.136", "H 2.893 1.959 -3.169", "H 2.400 0.193 0.481", "H -0.881 -1.155 -0.767", "H 0.232 -0.551 1.474", "H -0.765 0.712 1.651", "H -2.760 -2.371 2.283", "H -1.260 -1.962 2.429", "H -2.381 1.330 3.072", "H -2.380 -0.128 2.512"], "saddle 8": ["N -0.741 -0.235 -0.888", "Si 0.474 0.964 -0.469", "N 2.219 0.300 -0.296", "N 0.212 2.595 -0.016", "O 0.841 1.321 -2.129", "Si 0.218 2.046 -3.441", "O 0.383 -1.914 1.825", "P 0.958 -2.925 0.761", "O 0.950 -4.331 1.290", "O -0.105 -2.881 -0.461", "O 2.287 -2.400 0.241", "O 0.322 0.451 1.305", "O -2.291 -1.867 2.305", "O -2.172 0.872 2.326", "H -1.498 -0.356 -0.216", "H -1.138 -0.167 -1.824", "H 2.775 0.497 -1.132", "H 2.263 -0.744 -0.122", "H 0.057 2.899 0.939", "H 0.290 3.369 -0.667", "H 1.117 1.819 -4.601", "H -1.129 1.503 -3.778", "H 0.076 3.515 -3.240", "H 2.697 0.735 0.500", "H -0.301 -1.928 -0.726", "H 0.390 -0.731 1.553", "H -0.537 0.722 1.715", "H -1.323 -1.982 2.114", "H -2.742 -2.215 1.521", "H -2.226 1.175 3.245", "H -2.328 -0.106 2.365"]}, "run_times": ["search by a learned potential (OrbMol-v2) plus a model of solvation (31 atoms): 890 s on 32 vCPUs (Intel Xeon).", "convergence of saddles, with the descents to their ends, by B3LYP-D4 in C-PCM water, in PySCF, 15 runs (31 atoms): 395 to 1,612 s each on 16 vCPUs (AMD EPYC, Intel Xeon).", "relaxation of the lowest candidates by B3LYP-D4 in C-PCM water, in PySCF, 9 runs (31 atoms): 72 to 696 s each on 16 vCPUs (AMD EPYC).", "vibrations by B3LYP-D4 in C-PCM water, in PySCF, 16 runs (31 atoms): 704 to 1,143 s each on 32 vCPUs (AMD EPYC, Intel Xeon).", "def2-TZVPD single points in PySCF, in four functionals in SMD water, and in ωB97M-V also in C-PCM and a vacuum, 21 runs (31 atoms): 607 to 1,267 s each on 8 vCPUs (AMD EPYC, Intel Xeon).", "search by a learned potential (OrbMol-v2) plus a model of solvation, 3 runs (15 to 17 atoms): 112 to 438 s each on 16 vCPUs (AMD EPYC).", "relaxation of the lowest candidates by B3LYP-D4 in C-PCM water, in PySCF, 4 runs (6 to 16 atoms): 17 to 290 s each on 4 vCPUs (AMD EPYC, Intel Xeon).", "vibrations by B3LYP-D4 in C-PCM water, in PySCF, 3 runs (15 to 17 atoms): 116 to 262 s each on 16 vCPUs (AMD EPYC).", "search by a learned potential (OrbMol-v2) plus a model of solvation, 2 runs (6 to 8 atoms): 18 to 161 s each on 4 vCPUs (AMD EPYC).", "vibrations by B3LYP-D4 in C-PCM water, in PySCF, 2 runs (6 to 8 atoms): 21 to 79 s each on 4 vCPUs (AMD EPYC).", "relaxation of the lowest candidates by B3LYP-D4 in C-PCM water, in PySCF (17 atoms): 192 s on 8 vCPUs (Intel Xeon).", "def2-TZVPD single points in PySCF, in four functionals in SMD water, and in ωB97M-V also in C-PCM and a vacuum, 5 runs (6 to 17 atoms): 39 to 296 s each on 4 vCPUs (AMD EPYC)."]}